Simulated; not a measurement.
{"formula": "Ag2ZnIn", "space_group": "P4/mmm", "property": "orbital make-up of the electronic states", "method": {"name": "r²SCAN, with Löwdin's projections of the states", "program": "our DFT code", "known_error": "In our tests on 61 crystals, our DFT code and VASP agreed within 0.05 eV on a centre and 1 point on a share nine times in ten, but another choice of orbitals often changes a share by 10 to 60% of itself, and typically moves a centre by 0.1 eV, or by 0.3 for an early metal's d and 0.7 for a metal's p."}, "notes": ["Our DFT code projects the states on free atoms' orbitals, made orthogonal by Löwdin's method, and our own script averages over energy, so counts and shares are approximate.", "A shell's centre is the mean energy of the middle 80% of its filled states, over all its element's atoms, and its marks are the means around their 10% and 90% points. Its count includes its share of the bonds, so a formally empty shell has one too.", "In our tests against measurement (in arXiv:1505.05245 and arXiv:2007.11150), r²SCAN put the d states of Zn and Cd 1.6 to 3.2 eV too high.", "Energies are from the Fermi level, and states are counted down to −12 eV, or −17 for Zn 3d, In 5s and In 5p. A shell may have gaps between its marks, so its centre is a mean and needn't be a level. Weight in a distant band can pull a mark far out, and the centre too.", "Densities of states are of both spins, and are converged to about 5%, except beside narrow peaks and in dips. Those at the Fermi level are averaged over about 0.1 eV, so beside a steep edge they take in its tail.", "These states are calculated without spin–orbit coupling, which would split In 5p."], "caution": "Some of these results are doubtful; see the notes after them.", "structure": {"cell": {"a": 3.241, "c": 6.79}, "sites": [["Ag", "2g", 0, 0, 0.2164], ["Zn", "1c", 0.5, 0.5, 0], ["In", "1d", 0.5, 0.5, 0.5]], "relaxed_in": "r²SCAN", "starting_structure": "a calculated one from the Alexandria database"}, "values": {"filled_shells": {"Ag 4d": {"electrons_per_atom": 9.8, "centre_eV": -5.54, "lower_mark_eV": -6.7, "upper_mark_eV": -4.6}, "Zn 3d": {"electrons_per_atom": 10.0, "centre_eV": -8.03, "lower_mark_eV": -8.3, "upper_mark_eV": -7.2}, "In 5s": {"electrons_per_atom": 1.3, "centre_eV": -5.79, "lower_mark_eV": -9.0, "upper_mark_eV": -1.1}, "In 5p": {"electrons_per_atom": 2.5, "centre_eV": -3.65, "lower_mark_eV": -7.7, "upper_mark_eV": -0.8}}, "states_at_the_fermi_level_per_eV_per_atom": 0.21, "mean_states_per_eV_per_atom_in_ranges_from_the_fermi_level": {"−1.5 to 0 eV": 0.25, "−0.3 to 0 eV": 0.21, "0 to 0.3 eV": 0.21, "0 to 1.5 eV": 0.29}, "shares_at_the_fermi_level_percent": {"In 5p": 33, "In 5s": 13, "Ag 4d": 9, "the rest": 45}, "states_at_the_fermi_level_per_eV_per_atom_of_its_element": {"Ag 4d": 0.037, "Zn 3d": 0.003, "In 5s": 0.11, "In 5p": 0.27}}, "ground_state": {"method": "r²SCAN", "program": "our DFT code", "energy_above_hull_meV_per_atom": 53, "magnetic_order": "none"}, "notes_on_the_results": {"notes": ["Within 1.5 eV of the Fermi level the density of states, per eV and atom and averaged over about 0.1 eV, is highest (0.37) at +1.30 eV. Within 1.5 eV of the Fermi level it is lowest (0.20) at +0.05 eV.", "The rest of the states lies in shells that aren't named, such as most elements' outer s, or in no orbital, as between the atoms. At the Fermi level it is so large that the named shells are a poor description. Most metals' empty p shells aren't projected on, so their neighbours' counts and shares take in part of that weight."]}, "run_times": {"this_property": ["Our DFT code, r²SCAN single point with density of states (4 atoms, 726 k-points, 4,000-point k-mesh for the density of states): 19 s on 4 vCPUs (AMD EPYC)."]}}